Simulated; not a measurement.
{"formula": "C20H32Cl9In3P4", "space_group": "P1", "property": "Bader charges", "method": {"name": "r²SCAN+rVV10, with Bader's analysis of the density", "program": "our DFT code", "known_error": "In our tests on over 100 crystals, our DFT code's and VASP's mean charges of an element differed by 0.01 e in the median, and by about 0.3 e at most, in perchlorates, where our DFT code's match a calculation with all the electrons."}, "notes": ["Sites are numbered by element in the order of the structure's list, and are given only where an element's atoms differ by 0.05 e or more.", "A Bader charge is not an oxidation state: in a salt it's usually smaller, and in an alloy it also counts how the atoms share the space.", "Our own script averages the atoms' charges, and gives any maximum of the density on a bond between two like atoms of a non-metal or metalloid to those atoms.", "The remaining notes are on the crystal's structure and ground state.", "The gap in r²SCAN+rVV10 is typically 20 to 30% too narrow, by our tests."], "structure": {"cell": {"a": 8.029, "b": 9.342, "c": 12.77, "alpha": 102.39, "beta": 93.37, "gamma": 93.09}, "sites": [["In", "1a", 0.0053, 0.0007, 0.003], ["In", "1a", 0.0903, 0.482, 0.5936], ["In", "1a", 0.6742, 0.3988, 0.4385], ["C", "1a", 0.1429, 0.5563, 0.8944], ["C", "1a", 0.1432, 0.0798, 0.4893], ["C", "1a", 0.1827, 0.6696, 0.1954], ["C", "1a", 0.2445, 0.7975, 0.2673], ["C", "1a", 0.2607, 0.54, 0.1924], ["C", "1a", 0.2935, 0.2166, 0.7036], ["C", "1a", 0.3234, 0.2236, 0.2418], ["C", "1a", 0.3582, 0.3481, 0.7741], ["C", "1a", 0.3729, 0.0871, 0.7035], ["C", "1a", 0.3844, 0.7954, 0.3358], ["C", "1a", 0.402, 0.536, 0.2608], ["C", "1a", 0.4318, 0.6636, 0.8003], ["C", "1a", 0.4649, 0.666, 0.3338], ["C", "1a", 0.5014, 0.3457, 0.8412], ["C", "1a", 0.5141, 0.0865, 0.7714], ["C", "1a", 0.5788, 0.2161, 0.8402], ["C", "1a", 0.5947, 0.3173, 0.1298], ["C", "1a", 0.6185, 0.8005, 0.5481], ["C", "1a", 0.8159, 0.7528, 0.3605], ["C", "1a", 0.9419, 0.1298, 0.6755], ["P", "1a", 0.1091, 0.2093, 0.6122], ["P", "1a", 0.2638, 0.5213, 0.7776], ["P", "1a", 0.4947, 0.3613, 0.2554], ["P", "1a", 0.6502, 0.6721, 0.4242], ["H", "1a", 0.0389, 0.0825, 0.4309], ["H", "1a", 0.0445, 0.469, 0.8867], ["H", "1a", 0.0734, 0.6713, 0.1416], ["H", "1a", 0.0864, 0.6606, 0.8977], ["H", "1a", 0.1497, 0.9685, 0.5022], ["H", "1a", 0.1829, 0.8984, 0.2692], ["H", "1a", 0.2226, 0.562, 0.9676], ["H", "1a", 0.2596, 0.1151, 0.4593], ["H", "1a", 0.2095, 0.4407, 0.1366], ["H", "1a", 0.2416, 0.2226, 0.1704], ["H", "1a", 0.2522, 0.2469, 0.3128], ["H", "1a", 0.3231, -0.0148, 0.6505], ["H", "1a", 0.3757, 0.1167, 0.2338], ["H", "1a", 0.3774, 0.766, 0.7935], ["H", "1a", 0.4326, 0.8963, 0.3908], ["H", "1a", 0.495, 0.6795, 0.8803], ["H", "1a", 0.5215, 0.635, 0.7396], ["H", "1a", 0.504, 0.7643, 0.5796], ["H", "1a", 0.5025, 0.3104, 0.0622], ["H", "1a", 0.5542, 0.4465, 0.8944], ["H", "1a", 0.5747, -0.0145, 0.7711], ["H", "1a", 0.6099, 0.9119, 0.5355], ["H", "1a", 0.6484, 0.2111, 0.1238], ["H", "1a", 0.6899, 0.2164, 0.8927], ["H", "1a", 0.6951, 0.3997, 0.1277], ["H", "1a", 0.725, 0.7985, 0.605], ["H", "1a", 0.7849, 0.8618, 0.3506], ["H", "1a", 0.8298, 0.6831, 0.2817], ["H", "1a", 0.8253, 0.1243, 0.6261], ["H", "1a", 0.929, 0.1993, 0.7545], ["H", "1a", 0.9328, 0.7593, 0.4098], ["H", "1a", 0.9715, 0.0202, 0.685], ["Cl", "1a", 0.0032, 0.2528, 0.992], ["Cl", "1a", 0.1088, 0.741, 0.5871], ["Cl", "1a", 0.2877, 0.9392, 0.0036], ["Cl", "1a", 0.3828, 0.4389, 0.5174], ["Cl", "1a", 0.6562, 0.1392, 0.4429], ["Cl", "1a", 0.7865, 0.4786, 0.642], ["Cl", "1a", 0.8468, 0.8507, 0.8531], ["Cl", "1a", 0.8867, 0.9811, 0.1656], ["Cl", "1a", 0.9774, 0.4028, 0.3901]], "relaxed_in": "r²SCAN+rVV10", "starting_structure": "a measured one from the Crystallography Open Database"}, "values": {"mean_charges_e": {"In": 1.56, "C": -0.42, "P": 1.76, "H": 0.08, "Cl": -0.65}, "charges_of_unlike_sites_e": {"In1": 1.66, "In2": 1.52, "In3": 1.52, "C1": -0.7, "C2": -0.72, "C3": -0.02, "C4": -0.02, "C5": -0.03, "C6": -0.63, "C7": -0.7, "C8": -0.63, "C9": -0.02, "C10": -0.02, "C11": -0.64, "C12": -0.7, "C13": -0.63, "C14": -0.02, "C15": -0.02, "C16": -0.02, "C17": -0.68, "C18": -0.72, "C19": -0.7, "C20": -0.7, "Cl1": -0.65, "Cl2": -0.66, "Cl3": -0.63, "Cl4": -0.69, "Cl5": -0.66, "Cl6": -0.64, "Cl7": -0.63, "Cl8": -0.63, "Cl9": -0.64}, "mean_basin_volumes_Å3": {"In": 15.6, "C": 12.4, "P": 12.0, "H": 6.6, "Cl": 34.3}}, "ground_state": {"method": "r²SCAN+rVV10", "program": "our DFT code", "energy_above_hull_meV_per_atom": 64, "magnetic_order": "none"}, "notes_on_the_results": {"notes": ["The basins leave out 7% of the cell, where the density is under 0.001 electrons per bohr³."]}, "run_times": {"this_property": ["Our DFT code, r²SCAN+rVV10 single point with Bader charges (68 atoms, 48 k-points): 75 s on 16 vCPUs (AMD EPYC)."]}}